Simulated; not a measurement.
{"formula": "Sr5As2P6", "space_group": "C2/m", "property": "Bader charges", "method": {"name": "r²SCAN+rVV10, with Bader's analysis of the density", "program": "our DFT code", "known_error": "In our tests on over 100 crystals, our DFT code's and VASP's mean charges of an element differed by 0.01 e in the median, and by about 0.3 e at most, in perchlorates, where our DFT code's match a calculation with all the electrons."}, "notes": ["Sites are numbered by element in the order of the structure's list, and are given only where an element's atoms differ by 0.05 e or more.", "A Bader charge is not an oxidation state: in a salt it's usually smaller, and in an alloy it also counts how the atoms share the space.", "Our own script averages the atoms' charges, and gives any maximum of the density on a bond between two like atoms of a non-metal or metalloid to those atoms.", "The remaining notes are on the crystal's structure and ground state.", "The gap in r²SCAN+rVV10 is typically 20 to 30% too narrow, by our tests."], "structure": {"cell": {"a": 7.299, "b": 12.474, "c": 7.862, "beta": 107.91}, "sites": [["Sr", "2a", 0, 0, 0], ["Sr", "4g", 0, 0.3209, 0], ["Sr", "4h", 0, 0.1686, 0.5], ["As", "4i", 0.2811, 0, 0.7417], ["P", "4i", 0.4426, 0, 0.3401], ["P", "8j", 0.225, 0.3533, 0.7351]], "relaxed_in": "r²SCAN+rVV10", "starting_structure": "a calculated one, made by putting other elements into a structure from the Materials Project or the Crystallography Open Database and relaxing it with the learned potential PET-OMat"}, "values": {"mean_charges_e": {"Sr": 1.44, "As": -1.15, "P": -0.81}, "charges_of_unlike_sites_e": {"P1": -0.06, "P2": -1.19}, "mean_basin_volumes_Å3": {"Sr": 19.8, "As": 35.9, "P": 28.3}}, "ground_state": {"method": "r²SCAN+rVV10", "program": "our DFT code", "energy_above_hull_meV_per_atom": 12, "magnetic_order": "none"}, "run_times": {"this_property": ["Our DFT code, r²SCAN+rVV10 single point with Bader charges (13 atoms, 5×5×5 k-mesh): 13 s on 16 vCPUs (AMD EPYC)."]}}